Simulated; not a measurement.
{"material": "P6/mmm TiB₂(10-11) on P-3m1 Sc₂C(0001)", "family": "joints between two conductors", "design": {"substrate": "Sc2C", "film": "TiB2", "fit": 1}, "method": "One abrupt interface between two stoichiometric slabs in vacuum, at 0 K, with the film strained to the substrate. Indices are on the axes of each space group's standard setting. Each crystal was relaxed beforehand in r²SCAN+rVV10 in VASP. The learned potential PET-MAD ranked its faces and endings, and with D3 chose the arrangement, and but for magnetic metals and some other magnets set the film's thinning and inner displacements and each slab's far face, which DFT holds as they are. r²SCAN+rVV10 in our DFT code (PAW, 480 eV, dipole correction) relaxed up to 6 Å on each side of the interface, and the same atoms of each slab alone, for up to three pairs of endings. The values are those of the pair with the highest work of separation less the cost of its two cuts, which is the potential's less what the bare slabs gain in DFT.", "check_against_measurements": {"summary": "The works were compared with published values for 30 pairs. The 6 pairs of solid elements, whose values rest on estimated surface energies, were 0.27 J/m² off (root mean square), but the 24 of a metal on a carbide, nitride or boride, mostly measured as liquid drops and then raised by 28% (the median by which the solid metals' calculated surface energies exceed their liquids' measured surface tensions), were 1.3 J/m² too high on average, and their differences hardly beat predicting none (1.15 against 1.26 J/m²). The work functions of 41 faces, nearly all of elements, were 0.31 eV off, and 0.11 eV too low on average. Works between other compounds, and the distance, are unchecked. About a fifth of the library was added after this comparison: most of its magnets, ordered alloys and semimetals, every crystal of over 24 atoms, and those with Pr, Nd or a noble gas.", "properties": {"work of separation": {"bar": "missed, with an error in a change of 1.18 J/m², against a bar of 0.45 and 1.44 for predicting no change", "least_change_taken_as_resolved": "1.45 J/m²"}, "contact potential": {"bar": "missed, with an error in a change of 0.41 eV, against a bar of 0.30 and 0.82 for predicting no change", "least_change_taken_as_resolved": "0.45 eV"}}}, "warnings": ["Nothing tests how far the two crystals would react in time, or whether this interface could be grown. Other faces, endings or oxygen contents can give very different values."], "caution": "Some of these results are doubtful; see the notes after them.", "substrate": {"formula": "Sc2C", "space_group": "P-3m1", "lattice_lengths_A": [3.322, 3.322, 5.645], "face": "(0001)", "cells_in_the_ending": 1, "outer_planes_before_relaxing": "Sc, C at 1.2 Å, Sc at 2.5 Å", "on_the_relaxed_bare_face": "each element's outermost atom lies at a depth of 0.0 Å for Sc and 1.1 Å for C", "bare_work_function_eV": 4.23}, "film": {"formula": "TiB2", "space_group": "P6/mmm", "lattice_lengths_A": [3.026, 3.026, 3.219], "face": "(10-11)", "cells_in_the_ending": 1, "outer_planes_before_relaxing": "B, Ti at 0.3 Å, B at 0.7 Å, B at 2.0 Å", "on_the_relaxed_bare_face": "each element's outermost atom lies at a depth of 0.0 Å for B and 0.3 Å for Ti", "note": "The lattice lengths are the unstrained crystal's, and the bare levels the strained film's.", "bare_work_function_eV": 4.61}, "fit": "6 cells of TiB₂(10-11) on 8 of Sc₂C(0001), with [4-51-3] along [5-4-10], in 76.5 Å² and 180 atoms; the film is strained by +2.0% and −0.6% in the plane and +0.0% along its normal", "values": {"work_of_separation_J_per_m2": 3.63, "shortest_distance_across_A": 2.44, "contact_potential_eV": 0.38}, "standard_errors": {}, "definitions": {"work_of_separation_J_per_m2": "The energy to part the interface into two relaxed slabs, with the film still strained.", "shortest_distance_across_A": "The shortest distance between an atom of the substrate and one of the film.", "contact_potential_eV": "The film's work function less the substrate's, on the bare faces that join."}, "search": ["the learned potential PET-MAD, with D3's dispersion, relaxed 32 placings, and has a work of separation of 4.01 J/m² for this one", "Sc₂C ends, before relaxing and in one cell of its face, in Sc, C at 1.2 Å, Sc at 2.5 Å", "TiB₂ ends, before relaxing and in one cell of its face, in B, Ti at 0.3 Å, B at 0.7 Å, B at 2.0 Å"], "other_endings": [], "bonding": "shortest distance across 2.44 Å (B–Sc, the film's atom first); contacts within 1.17 times their covalent radii and 0.7 Å of both atoms' shortest: B–Sc 20.9 per nm² at 2.44–2.91 Å, Ti–Sc 14.4 per nm² at 2.84–3.32 Å", "structure": {"cell_A": [[-1.661, 8.631, 0.0], [-8.306, -2.877, 0.0], [0.0, 0.0, 40.32]], "symbols": "Sc C Sc Sc C Sc Sc C Sc Sc C Sc Sc C Sc Sc C Sc Sc C Sc Sc C Sc Sc C Sc Sc C Sc Sc C Sc Sc C Sc Sc C Sc Sc C Sc Sc C Sc Sc C Sc Sc C Sc Sc C Sc Sc C Sc Sc C Sc Sc C Sc Sc C Sc Sc C Sc Sc C Sc B Ti B B Ti B B Ti B B Ti B B Ti B B Ti B B Ti B B Ti B B Ti B B Ti B B Ti B B Ti B B Ti B B Ti B B Ti B B Ti B B Ti B B Ti B B Ti B B Ti B B Ti B B Ti B B Ti B B Ti B B Ti B B Ti B B Ti B B Ti B B Ti B B Ti B B Ti B B Ti B B Ti B B Ti B B Ti B B Ti B", "substrate_atoms": 72, "positions_from_the_learned_potential_A": [[-4.97, 0.95, 7.07], [-6.63, -0.01, 8.24], [-6.63, 1.91, 9.51], [-4.98, 0.96, 12.53], [-6.64, 0.0, 13.76], [-6.64, 1.92, 15.0], [-3.28, -0.03, 18.06], [-5.01, -1.0, 19.11], [-5.05, 0.87, 20.38], [-6.63, 3.83, 7.07], [-8.29, 2.87, 8.24], [-8.29, 4.79, 9.51], [-6.64, 3.84, 12.53], [-8.31, 2.88, 13.76], [-8.31, 4.8, 15.0], [-4.96, 2.84, 17.98], [-6.67, 1.91, 19.1], [-6.69, 3.82, 20.32], [-1.65, 0.95, 7.07], [-3.31, -0.01, 8.24], [-3.31, 1.91, 9.51], [-1.66, 0.96, 12.53], [-3.32, 0.0, 13.76], [-3.32, 1.92, 15.0], [-0.08, 0.03, 18.04], [-3.34, 7.66, 19.36], [-1.63, 1.0, 20.57], [-3.31, 3.83, 7.07], [-4.97, 2.87, 8.24], [-4.97, 4.79, 9.51], [-3.32, 3.84, 12.53], [-4.98, 2.88, 13.76], [-4.98, 4.8, 15.0], [-1.68, 2.91, 18.08], [-3.34, 1.89, 19.24], [-3.34, 3.75, 20.54], [-4.97, 6.71, 7.07], [-6.63, 5.75, 8.24], [-4.97, -0.97, 9.51], [-4.98, 6.71, 12.53], [-6.64, 5.75, 13.76], [-4.98, -0.96, 15.0], [-3.29, 5.77, 18.1], [-5.0, 4.76, 19.12], [-5.03, 6.56, 20.48], [-6.63, -1.93, 7.07], [-9.95, 5.75, 8.24], [-8.29, -0.97, 9.51], [-6.64, -1.92, 12.53], [0.0, 0.0, 13.76], [-8.31, -0.96, 15.0], [-6.66, 5.74, 17.94], [-8.34, 4.82, 19.13], [-6.67, -1.88, 20.37], [-8.29, 0.95, 7.07], [-1.65, 2.87, 8.24], [-1.65, 4.79, 9.51], [-8.31, 0.96, 12.53], [-1.66, 2.88, 13.76], [-1.66, 4.8, 15.0], [-6.7, -0.01, 17.96], [-8.32, -0.91, 19.25], [-8.28, 1.06, 20.49], [-1.65, 6.71, 7.07], [-3.31, 5.75, 8.24], [-3.31, 7.67, 9.51], [-1.66, 6.71, 12.53], [-3.32, 5.75, 13.76], [-3.32, 7.67, 15.0], [-8.38, 2.87, 18.0], [-1.67, 4.83, 19.35], [-1.6, 6.83, 20.56], [-8.47, 3.28, 33.25], [-2.44, 6.27, 32.95], [-8.96, 4.87, 32.79], [-8.12, 5.56, 31.31], [-8.53, 3.23, 30.95], [-6.73, 4.72, 30.65], [-1.73, 6.85, 29.27], [-8.23, 5.47, 28.95], [-8.65, 3.13, 28.61], [-7.8, 3.83, 27.25], [-1.84, 6.76, 26.92], [-8.35, 5.37, 26.59], [-1.41, 5.11, 25.24], [-7.91, 3.72, 24.88], [-1.95, 6.67, 24.57], [-9.43, 4.46, 23.12], [-1.53, 5.01, 22.99], [-8.03, 3.62, 22.49], [-4.32, 4.72, 33.25], [-6.59, 4.83, 32.95], [-4.81, 6.31, 32.79], [-3.97, 7.0, 31.31], [-4.38, 4.66, 30.95], [-2.57, 6.16, 30.65], [-5.89, 5.41, 29.27], [-4.08, 6.91, 28.95], [-4.49, 4.57, 28.61], [-3.65, 5.27, 27.25], [-6.0, 5.32, 26.92], [-4.19, 6.82, 26.6], [-5.56, 3.68, 25.23], [-3.76, 5.18, 24.89], [-6.1, 5.24, 24.56], [-5.26, 5.95, 23.11], [-5.66, 3.58, 22.98], [-3.84, 5.15, 22.54], [-0.44, -0.08, 33.25], [-2.71, 0.04, 32.95], [-0.94, 1.51, 32.79], [-8.4, -0.67, 31.31], [-0.5, -0.13, 30.95], [-7.0, -1.51, 30.65], [-2.01, 0.62, 29.27], [-8.51, -0.76, 28.95], [-2.28, 8.4, 28.61], [-8.08, -2.4, 27.25], [-2.12, 0.53, 26.92], [-8.62, -0.86, 26.59], [-3.35, 7.52, 25.24], [-8.18, -2.51, 24.88], [-2.22, 0.45, 24.57], [-1.38, 1.13, 23.13], [-3.47, 7.45, 22.98], [-8.27, -2.62, 22.47], [-4.6, -1.52, 33.25], [-6.87, -1.4, 32.95], [-5.09, 0.08, 32.79], [-4.25, 0.77, 31.31], [-4.66, -1.57, 30.95], [-2.85, -0.08, 30.65], [-6.16, -0.82, 29.27], [-4.36, 0.68, 28.95], [-6.43, 6.96, 28.61], [-3.92, -0.97, 27.25], [-6.27, -0.91, 26.92], [-4.47, 0.58, 26.59], [-7.5, 6.07, 25.23], [-4.04, -1.05, 24.9], [-6.38, -1.01, 24.56], [-5.56, -0.31, 23.08], [-7.59, 5.93, 22.97], [-4.13, -1.09, 22.57], [-2.38, 2.32, 33.25], [-4.65, 2.44, 32.95], [-2.87, 3.91, 32.79], [-2.03, 4.61, 31.31], [-2.44, 2.27, 30.95], [-8.94, 0.88, 30.65], [-3.95, 3.02, 29.27], [-2.14, 4.51, 28.95], [-2.56, 2.17, 28.61], [-1.71, 2.87, 27.25], [-4.06, 2.93, 26.92], [-2.26, 4.42, 26.6], [-3.63, 1.29, 25.23], [-1.82, 2.78, 24.89], [-4.16, 2.85, 24.57], [-3.32, 3.55, 23.13], [-3.74, 1.22, 22.98], [-1.88, 2.72, 22.5], [-6.54, 0.88, 33.25], [-8.81, 1.0, 32.95], [-7.03, 2.47, 32.79], [-6.19, 3.17, 31.31], [-6.59, 0.83, 30.95], [-4.79, 2.32, 30.65], [-8.1, 1.58, 29.27], [-6.3, 3.07, 28.95], [-6.71, 0.73, 28.61], [-5.86, 1.43, 27.25], [-8.21, 1.49, 26.92], [-6.41, 2.98, 26.59], [-7.78, -0.16, 25.24], [-5.98, 1.33, 24.89], [-8.32, 1.38, 24.57], [-7.5, 2.06, 23.09], [-7.88, -0.3, 22.98], [-6.09, 1.27, 22.56]], "relaxed_positions_A": [[-4.97, 0.95, 7.07], [-6.63, -0.01, 8.24], [-6.63, 1.91, 9.51], [-4.98, 0.96, 12.53], [-6.64, 0.0, 13.76], [-6.64, 1.92, 15.0], [-3.28, -0.03, 18.05], [-4.99, -1.0, 19.16], [-5.02, 0.85, 20.39], [-6.63, 3.83, 7.07], [-8.29, 2.87, 8.24], [-8.29, 4.79, 9.51], [-6.64, 3.84, 12.53], [-8.31, 2.88, 13.76], [-8.31, 4.8, 15.0], [-4.94, 2.84, 17.99], [-6.65, 1.9, 19.15], [-6.67, 3.8, 20.34], [-1.65, 0.95, 7.07], [-3.31, -0.01, 8.24], [-3.31, 1.91, 9.51], [-1.66, 0.96, 12.53], [-3.32, 0.0, 13.76], [-3.32, 1.92, 15.0], [-0.04, 0.02, 18.04], [-3.32, 7.66, 19.35], [-1.61, 1.0, 20.58], [-3.31, 3.83, 7.07], [-4.97, 2.87, 8.24], [-4.97, 4.79, 9.51], [-3.32, 3.84, 12.53], [-4.98, 2.88, 13.76], [-4.98, 4.8, 15.0], [-1.66, 2.9, 18.07], [-3.32, 1.88, 19.27], [-3.31, 3.77, 20.55], [-4.97, 6.71, 7.07], [-6.63, 5.75, 8.24], [-4.97, -0.97, 9.51], [-4.98, 6.71, 12.53], [-6.64, 5.75, 13.76], [-4.98, -0.96, 15.0], [-3.29, 5.76, 18.08], [-4.98, 4.74, 19.19], [-5.01, 6.58, 20.49], [-6.63, -1.93, 7.07], [-9.95, 5.75, 8.24], [-8.29, -0.97, 9.51], [-6.64, -1.92, 12.53], [0.0, 0.0, 13.76], [-8.31, -0.96, 15.0], [-6.63, 5.73, 17.96], [-8.3, 4.82, 19.18], [-6.65, -1.88, 20.39], [-8.29, 0.95, 7.07], [-1.65, 2.87, 8.24], [-1.65, 4.79, 9.51], [-8.31, 0.96, 12.53], [-1.66, 2.88, 13.76], [-1.66, 4.8, 15.0], [-6.67, -0.01, 17.96], [-8.29, -0.92, 19.26], [-8.27, 1.06, 20.5], [-1.65, 6.71, 7.07], [-3.31, 5.75, 8.24], [-3.31, 7.67, 9.51], [-1.66, 6.71, 12.53], [-3.32, 5.75, 13.76], [-3.32, 7.67, 15.0], [-8.35, 2.88, 18.0], [-1.65, 4.81, 19.33], [-1.6, 6.82, 20.57], [-8.49, 3.28, 33.29], [-2.45, 6.28, 32.99], [-8.98, 4.88, 32.83], [-8.14, 5.57, 31.35], [-8.55, 3.23, 30.98], [-6.74, 4.72, 30.68], [-1.75, 6.86, 29.31], [-8.25, 5.48, 28.99], [-8.66, 3.13, 28.65], [-7.81, 3.84, 27.29], [-1.85, 6.77, 26.96], [-8.35, 5.38, 26.63], [-1.42, 5.12, 25.28], [-7.92, 3.73, 24.91], [-1.96, 6.68, 24.61], [-9.45, 4.47, 23.15], [-1.54, 5.03, 23.02], [-8.05, 3.63, 22.52], [-4.33, 4.72, 33.29], [-6.6, 4.84, 32.99], [-4.82, 6.31, 32.83], [-3.99, 7.01, 31.35], [-4.39, 4.67, 30.98], [-2.59, 6.16, 30.68], [-5.9, 5.42, 29.31], [-4.09, 6.91, 28.99], [-4.51, 4.57, 28.65], [-3.66, 5.27, 27.29], [-6.01, 5.33, 26.96], [-4.2, 6.83, 26.63], [-5.57, 3.69, 25.27], [-3.77, 5.19, 24.92], [-6.11, 5.25, 24.58], [-5.28, 5.95, 23.13], [-5.68, 3.58, 23.02], [-3.86, 5.14, 22.56], [-0.46, -0.07, 33.29], [-2.73, 0.04, 32.99], [-0.95, 1.52, 32.83], [-8.42, -0.66, 31.35], [-0.52, -0.13, 30.98], [-7.02, -1.51, 30.68], [-2.02, 0.62, 29.31], [-8.52, -0.76, 28.99], [-2.29, 8.41, 28.65], [-8.09, -2.4, 27.29], [-2.13, 0.54, 26.96], [-8.63, -0.85, 26.63], [-3.36, 7.53, 25.27], [-8.19, -2.5, 24.9], [-2.23, 0.45, 24.6], [-1.4, 1.13, 23.15], [-3.48, 7.45, 23.01], [-8.3, -2.61, 22.5], [-4.61, -1.51, 33.29], [-6.88, -1.39, 32.99], [-5.1, 0.08, 32.83], [-4.26, 0.77, 31.35], [-4.67, -1.56, 30.98], [-2.86, -0.07, 30.68], [-6.18, -0.81, 29.31], [-4.37, 0.68, 28.99], [-6.44, 6.97, 28.65], [-3.94, -0.96, 27.29], [-6.28, -0.9, 26.96], [-4.48, 0.59, 26.63], [-7.51, 6.09, 25.27], [-4.05, -1.04, 24.92], [-6.39, -1.0, 24.59], [-5.58, -0.3, 23.09], [-7.63, 5.95, 23.02], [-4.16, -1.09, 22.57], [-2.4, 2.33, 33.29], [-4.67, 2.44, 32.99], [-2.89, 3.92, 32.83], [-2.05, 4.61, 31.35], [-2.45, 2.27, 30.98], [-8.95, 0.89, 30.68], [-3.96, 3.02, 29.31], [-2.16, 4.52, 28.99], [-2.57, 2.17, 28.65], [-1.72, 2.88, 27.29], [-4.07, 2.93, 26.96], [-2.26, 4.43, 26.63], [-3.64, 1.29, 25.27], [-1.83, 2.79, 24.91], [-4.17, 2.86, 24.59], [-3.33, 3.55, 23.15], [-3.75, 1.22, 23.01], [-1.91, 2.71, 22.52], [-6.55, 0.89, 33.29], [-8.82, 1.0, 32.99], [-7.04, 2.48, 32.83], [-6.2, 3.17, 31.35], [-6.61, 0.83, 30.98], [-4.8, 2.33, 30.68], [-8.12, 1.58, 29.31], [-6.31, 3.08, 28.99], [-6.72, 0.74, 28.65], [-5.87, 1.44, 27.29], [-8.22, 1.49, 26.96], [-6.42, 2.99, 26.63], [-7.79, -0.15, 25.27], [-5.99, 1.35, 24.92], [-8.33, 1.39, 24.6], [-7.53, 2.07, 23.12], [-7.91, -0.28, 23.02], [-6.12, 1.27, 22.56]], "largest_force_eV_per_A": 0.038}, "notes_on_the_results": {"warnings": ["The joined cell has rearranged, moving an atom of Sc in Sc₂C by 2.0 Å, and another search could end elsewhere.", "Alone, the slab of Sc₂C has rearranged, moving an atom of Sc by 1.9 Å, much as in the joined cell. Its bare levels are that slab's, and the work is measured against it."]}, "run_times": ["structure search with the learned potential PET-MAD and D3 (180 atoms): 248 s on 16 vCPUs (AMD EPYC).", "r²SCAN+rVV10 relaxation of a slab in our DFT code, 2 runs (108 to 180 atoms): 67 to 517 s each on 16 vCPUs (Intel Xeon).", "r²SCAN+rVV10 single point of a slab in our DFT code, 2 runs (108 to 180 atoms): 82 to 546 s each on 16 vCPUs (Intel Xeon).", "r²SCAN+rVV10 relaxation of a slab in our DFT code (72 atoms): 194 s on 16 vCPUs (Intel Xeon).", "r²SCAN+rVV10 single point of a slab in our DFT code (72 atoms): 257 s on 16 vCPUs (Intel Xeon)."]}